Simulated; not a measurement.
{"formula": "CaGe3", "space_group": "R-3m", "property": "electric field gradients and quadrupole couplings", "method": {"name": "r²SCAN", "program": "dft", "known_error": "In our tests on 74 crystals, 83 quadrupole couplings of various elements lay typically 10% from the measured ones, and within 25% four times in five, though small ones can be far off."}, "notes": ["The gradients are for atoms at rest. Vzz is the tensor's principal value of largest size. A coupling is the size of eQVzz/h, for the isotope's tabulated quadrupole moment Q (Stone, IAEA, INDC(NDS)-0833, 2021). A site's number counts its element's sites in the structure's order."], "caution": "Some of these results are doubtful; see the notes after them.", "structure": {"cell": {"a": 6.276, "c": 22.027}, "sites": [["Ca", "3a", 0, 0, 0], ["Ca", "6c", 0, 0, 0.214], ["Ge", "9e", 0.5, 0, 0], ["Ge", "18h", 0.1388, 0.8612, 0.5582]], "relaxed_in": "r²SCAN", "starting_structure": "a guess, made by putting other elements into a known structure and scaling its cell"}, "values": {"sites": {"Ca1": {"Vzz_1e21_V_per_m2": 1.53, "asymmetry": 0.0, "Vzz_axis": "along c", "isotope": "43Ca", "quadrupole_coupling_size_MHz": 1.51, "highest_NQR_line_MHz": 0.323}, "Ca2": {"Vzz_1e21_V_per_m2": 0.05, "asymmetry": 0.0, "Vzz_axis": "along c", "isotope": "43Ca", "quadrupole_coupling_size_MHz": 0.05, "highest_NQR_line_MHz": 0.011}, "Ge1": {"Vzz_1e21_V_per_m2": 8.21, "asymmetry": 0.22, "isotope": "73Ge", "quadrupole_coupling_size_MHz": 38.9, "highest_NQR_line_MHz": 6.46}, "Ge2": {"Vzz_1e21_V_per_m2": 5.35, "asymmetry": 0.21, "isotope": "73Ge", "quadrupole_coupling_size_MHz": 25.4, "highest_NQR_line_MHz": 4.21}}}, "ground_state": {"method": "r²SCAN", "program": "dft", "energy_above_hull_meV_per_atom": 204, "magnetic_order": "none"}, "notes_on_the_results": {"notes": ["At Ca2, a coarser mesh of k-points changes the gradient by 24%.", "At Ge1 and Ge2, a coarser mesh of k-points may change the gradient by up to a quarter, or by 0.04 × 10²¹ V/m² where it is small.", "The remaining notes are on the crystal's structure and ground state.", "Another structure of this formula, one from the Materials Project in space group I4/mmm, lies 38 meV per atom below the crystal."]}, "run_times": {"this_property": ["r²SCAN single point with electric field gradients (12 atoms, 700 k-points): 12 s on 16 vCPUs (Intel Xeon).", "r²SCAN single point with electric field gradients (12 atoms, 432 k-points): 33 s on 4 vCPUs (Intel Xeon).", "Together these used 5.4 vCPU-minutes."]}}